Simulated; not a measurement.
{"formula": "ZnPdO3", "space_group": "R-3", "property": "band gap", "method": {"name": "HSE06, without phonons or spin–orbit coupling, but for the values that name the coupling", "program": "dft", "known_error": "We have no test on such crystals, and in our tests on nine compounds of Pd, Pt or Ir without moments, none an oxide, fluoride or chloride, HSE06 missed the measured gap by 0.3 eV on average, either way."}, "notes": ["If this gap lies between the filled and the empty d levels of Pd, excitations within that shell can absorb light far below it.", "HSE06's band edges were sought on its k-mesh, at points where the ground state's bands lie at or near their edges, and where its own levels pointed to a narrower gap. So a place that symmetry doesn't fix is usually taken from those bands, and is only rough.", "Coordinates of k are in the reciprocal axes of the conventional cell."], "structure": {"cell": {"a": 5.153, "c": 13.815}, "sites": [["Zn", "6c", 0, 0, 0.1328], ["Pd", "6c", 0, 0, 0.3409], ["O", "18f", 0.0143, 0.3118, 0.2519]], "relaxed_in": "r²SCAN", "starting_structure": "a calculated one from the Open Quantum Materials Database"}, "values": {"band_gap_eV": 2.77, "gap_type": "indirect", "valence_top_at": "near k = (0.31, 0.09, 1.11)", "conduction_bottom_at": "near k = (0.18, 0.37, 1.01)", "least_direct_gap_eV": 2.9, "least_direct_gap_at": "near k = (0.18, 0.37, 1.01)", "band_gap_with_spin_orbit_eV": 2.77}, "ground_state": {"method": "r²SCAN", "program": "dft", "energy_above_hull_meV_per_atom": 27, "band_gap_eV": 1.52, "magnetic_order": "none"}, "notes_on_the_results": {"notes": ["Spin–orbit coupling doesn't change the gap in r²SCAN on this structure, and so is taken not to change HSE06's."]}, "run_times": {"this_property": ["HSE06 single point with band energies (10 atoms, 98 k-points, bands at 4 k-points): 15 s on 16 vCPUs (AMD EPYC).", "r²SCAN+SOC single point with band energies (10 atoms, 98 k-points, with a search for the band edges over many further k-points): 10 s on 16 vCPUs (AMD EPYC).", "Together these used 6.7 vCPU-minutes.", "Of these, the runs added for a study of the band edges with spin–orbit coupling (methods run: r²SCAN+SOC) used 2.7 vCPU-minutes.", "A calculation may also rest on runs that weren't added for it."]}}